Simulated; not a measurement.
{"formula": "RuP2O7", "space_group": "P-1", "property": "altermagnetism and spin splitting", "method": {"name": "r²SCAN", "program": "dft", "known_error": "Its classing of a given order agreed with a second analysis for all 137 antiferromagnets in our tests, so it is as sure as the calculated order and structure."}, "notes": ["The remaining notes are on the crystal's structure and ground state.", "r²SCAN can choose the wrong magnetic order, or give one to a crystal that really has none."], "caution": "The crystal's structure or ground state is in some doubt; see the notes after the results.", "values": {"is_altermagnet": false, "largest_spin_moment_within_a_sphere_μB": 1.13}, "structure": {"cell": {"a": 4.809, "b": 6.881, "c": 7.978, "alpha": 91.79, "beta": 92.15, "gamma": 107.31}, "sites": [["Ru", "1a", 0, 0, 0], ["Ru", "1h", 0.5, 0.5, 0.5], ["P", "2i", 0.0387, 0.6478, 0.2692], ["P", "2i", 0.3829, 0.7457, 0.8135], ["O", "2i", 0.116, 0.3308, 0.571], ["O", "2i", 0.13, 0.8409, 0.1734], ["O", "2i", 0.1789, 0.5234, 0.8527], ["O", "2i", 0.1992, 0.8919, 0.8295], ["O", "2i", 0.3088, 0.5796, 0.3034], ["O", "2i", 0.3703, 0.2212, 0.0546], ["O", "2i", 0.4698, 0.7427, 0.6318]], "relaxed_in": "r²SCAN", "starting_structure": "a calculated one from the Open Quantum Materials Database"}, "ground_state": {"method": "r²SCAN", "program": "dft", "energy_above_hull_meV_per_atom": 0, "magnetic_order": "antiferromagnetic"}, "notes_on_the_results": {"notes": ["In the calculated order, spins are opposed in all of the Ru1–Ru1 pairs at 4.81 Å and in all of the Ru2–Ru2 pairs at 4.81 Å. An element's sites are numbered as they come in the structure. The real crystal's pattern can be another.", "It isn't an altermagnet, since a translation takes one spin's atoms to the other's, which makes the two spins' bands the same at every k-point. None of the orders that were searched is one.", "The remaining notes are on the crystal's structure and ground state.", "Without a U, the gap in r²SCAN of a compound with moments on an open d shell can be several times too narrow.", "The ground state leaves out spin–orbit coupling, which is strong on Ru, and can change or remove the moments, and with them the order and any gap."]}}